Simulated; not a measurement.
{"material": "amorphous SiO₂/largely crystalline HfO₂ with an oxide layer of 75% Mo and 25% Pa", "family": "dipole layers between amorphous silica and largely crystalline hafnia", "design": {"dopant": "Pa", "codopant": "Mo", "share": 75}, "added_cations_1e14_per_cm2": {"Mo": 5.44, "Pa": 1.81}, "method": "Learned potentials made this structure. NEP89 quenched the two films, and PET-MAD relaxed them, and then, with every mass set to 25 u, melted the middle of the stack at 5000 K, held it at 3200 K for 4.5 ps, cooled it to 1400 K in 9 ps and then to 100 K, and relaxed it. r²SCAN at 500 eV (PAW, Γ point, dipole correction) then relaxed it for up to 12 steps, towards 0.12 eV/Å. Atoms tagged 0 stayed where the potentials put them, and those tagged 2 moved as one body. The undoped stacks' and crystalline oxides' values were calculated beforehand in the DFT code, with the same PAW files. A threshold shift is the vacuum step of a blank, which is the same stack with a layer of HfO₂, less this stack's.", "check_against_measurements": "This method missed its check: for six elements, differences between mean shifts were 0.32 V off, where 0.25 was allowed and predicting no change gives 0.44. That supports a large change's direction, and not its size. The other quantities are unchecked. No measured shift was compared for Mo. No measured shift was compared for Pa.", "limits": "There is no silicon channel, gate metal or fixed charge, and the layer was put at the interface by hand. The potentials have no explicit long-range electrostatics. PET-MAD's energies favour large dipoles more than r²SCAN's do, so it probably exaggerates differences between layers. The slab's free faces can set its gap. The melt's height is fixed by an assumed volume for each oxide, which the added thickness mostly repeats.", "note": "This is one small glass. Its step scatters from glass to glass by 0.6 to 1.2 V, depending on the layer, so only the mean of many is a prediction. A state's shares are as the DFT code divides it among the atoms, and another division would give other shares.", "zero_of_the_shifts": "The blank only adds HfO₂ to HfO₂, which should shift nothing, yet its vacuum step lies 0.26 ± 0.05 V from that of the stack with no layer, for an unknown cause. So the zero of these shifts is unsure by about that much, and those from the blank were mostly more negative than the measured ones. This layer's mean shift is negative from the blank and positive from the stack with no layer, so the calculation doesn't show which way it moves a threshold.", "threshold_shift_of_all_cells_V": {"mean": -0.238, "standard_error": 0.08, "cells": 124, "mean_from_the_stack_with_no_layer": 0.026}, "r2SCAN": {"vacuum_step_hafnia_less_silica_eV": -0.984, "slab_gap_eV": 2.9, "highest_filled_state_shares": {"Si": 0.0, "O": 0.95, "Hf": 0.05, "Mo": 0.0, "Pa": 0.0}, "lowest_empty_state_shares": {"Si": 0.01, "O": 0.36, "Hf": 0.03, "Mo": 0.58, "Pa": 0.02}, "threshold_shift_V": -0.929, "largest_force_left_eV_per_angstrom": 0.089, "dopants": {"Mo": {"effective_coordination_number": 3.9, "oxygen_bond_angstrom": 1.781, "share_of_its_oxygens_on_Si": 0.24, "share_of_its_oxygens_on_Hf": 0.32}, "Pa": {"effective_coordination_number": 6.52, "oxygen_bond_angstrom": 2.228, "share_of_its_oxygens_on_Si": 0.29, "share_of_its_oxygens_on_Hf": 0.57}}, "Si_O_Si_bridges": 43, "oxygens_on_one_Si": 10, "O_O_bonds": 0}, "structure_from_the_learned_potentials": {"cell_angstrom": [10.5, 10.5, 30.0], "elements": "Si Si O O O O Si Si O Si Si Si O O Si O O O O O Si Si Si O Si Si O O Si Si O Si O O O O O Si Si O O O O O O O O O O O Si O Si O O O Si O O O Si O O O O O O O O Si Si O O O O O O O O Hf Hf O Hf Hf O O Hf O O Hf Hf O O O Hf O O O O O O O Hf O O Hf Hf Hf Hf O O Hf Hf O O O Hf Hf O O O O O O Hf O O Hf Hf O O O O Hf O O Hf O O O Hf O Hf O O O O O O Mo Pa Pa O Mo O O Mo Mo O O O Mo O O Mo O O O O O O O O O O", "tags": "0101000101110111110101010110000011101111000110111011010110100001100110101222221122222221122112121212111111122221122122211121221212122111112211111111111111111111111111111111111", "positions_angstrom": [[0.085, 1.847, 6.085], [1.081, 8.184, 9.116], [5.733, 1.923, 8.747], [2.5, 4.572, 11.661], [9.48, 2.924, 5.454], [9.494, 8.159, 6.025], [8.336, 3.964, 6.08], [2.5, 8.754, 11.731], [6.788, 7.422, 5.795], [3.204, 3.226, 11.133], [6.804, 1.336, 9.793], [5.91, 2.478, 12.502], [6.843, 3.628, 5.506], [1.89, 9.427, 13.057], [5.301, 9.053, 10.595], [2.657, 7.159, 11.996], [6.218, 8.172, 11.598], [2.078, 2.039, 10.99], [8.656, 5.58, 5.976], [8.622, 7.428, 12.725], [0.212, 9.227, 6.376], [1.82, 5.838, 12.411], [4.4, 2.756, 8.352], [1.91, 5.636, 14.024], [8.275, 7.118, 6.457], [8.819, 7.252, 9.544], [1.487, 8.964, 10.472], [4.267, 8.167, 5.013], [3.259, 9.254, 5.764], [3.869, 7.798, 8.132], [1.657, 8.867, 5.652], [5.261, 3.991, 5.767], [10.014, 0.799, 11.456], [8.51, 5.995, 10.557], [5.255, 4.135, 16.078], [4.216, 2.88, 5.142], [8.003, 4.352, 19.224], [6.954, 0.03, 14.106], [9.158, 6.04, 12.077], [3.72, 3.45, 9.624], [1.594, 2.156, 5.536], [10.28, 0.24, 5.889], [2.362, 7.375, 8.56], [4.864, 8.092, 9.365], [1.025, 1.551, 16.953], [8.092, 7.309, 8.077], [8.28, 1.534, 9.116], [4.358, 2.696, 12.099], [6.21, 10.338, 10.138], [3.715, 9.208, 7.334], [7.793, 4.01, 14.056], [8.476, 8.6, 10.416], [5.203, 6.975, 5.693], [8.693, 4.899, 13.069], [8.313, 3.641, 7.661], [7.736, 9.819, 12.888], [7.772, 8.531, 11.913], [0.012, 2.103, 7.686], [10.413, 7.102, 9.319], [4.516, 6.73, 7.132], [3.172, 1.799, 5.813], [5.078, 5.465, 5.067], [3.427, 1.845, 7.424], [4.054, 6.541, 16.961], [9.991, 3.334, 9.918], [3.462, 0.288, 5.256], [4.916, 3.97, 7.379], [6.789, 2.216, 11.159], [3.926, 9.451, 11.372], [9.313, 2.744, 8.554], [1.406, 9.863, 14.521], [0.502, 9.185, 7.994], [8.087, 9.591, 21.321], [4.249, 4.322, 23.174], [1.773, 2.567, 24.932], [4.582, 6.072, 24.985], [9.832, 2.564, 24.986], [1.773, 6.069, 24.932], [2.858, 2.549, 21.255], [9.363, 6.063, 19.637], [3.139, 9.569, 23.458], [7.022, 9.57, 24.93], [5.727, 7.818, 24.56], [0.475, 4.314, 24.561], [4.249, 0.82, 23.175], [1.721, 7.819, 22.973], [0.474, 7.815, 24.56], [2.908, 4.308, 19.328], [7.094, 9.546, 17.698], [0.478, 0.815, 24.561], [8.39, 9.568, 23.458], [0.231, 7.72, 19.022], [5.603, 5.976, 20.863], [9.502, 0.816, 23.173], [4.085, 2.472, 19.564], [6.972, 7.815, 22.973], [1.337, 6.374, 16.896], [1.773, 9.567, 24.932], [2.902, 7.836, 19.374], [7.023, 6.07, 24.933], [8.124, 5.985, 21.287], [0.299, 9.502, 20.976], [6.703, 4.245, 20.846], [7.681, 4.495, 15.588], [5.553, 2.596, 21.121], [1.524, 7.814, 20.85], [1.488, 4.351, 20.831], [3.138, 6.071, 23.459], [5.724, 0.818, 24.561], [4.581, 9.568, 24.985], [7.019, 2.567, 24.93], [4.166, 9.555, 19.678], [9.283, 9.702, 19.589], [9.832, 6.066, 24.983], [1.722, 4.318, 22.975], [8.246, 7.824, 19.487], [8.388, 2.565, 23.459], [8.389, 6.066, 23.458], [4.579, 2.571, 24.987], [5.408, 7.901, 19.248], [3.636, 1.956, 17.52], [5.83, 9.743, 15.048], [9.499, 4.314, 23.175], [8.133, 2.65, 21.287], [3.139, 2.57, 23.458], [6.971, 0.817, 22.974], [0.299, 6.149, 21.047], [5.724, 4.319, 24.562], [9.405, 2.584, 19.618], [6.969, 4.32, 22.975], [2.825, 6.073, 21.289], [1.722, 0.82, 22.974], [9.5, 7.817, 23.171], [6.762, 7.81, 20.844], [8.778, 2.624, 17.488], [5.494, 3.943, 18.964], [6.683, 0.815, 20.907], [0.351, 2.613, 21.122], [4.25, 7.82, 23.172], [9.832, 9.566, 24.985], [1.396, 0.821, 20.877], [4.41, 9.926, 17.445], [6.977, 3.72, 17.382], [2.854, 9.55, 21.319], [9.352, 7.009, 16.894], [0.276, 6.015, 11.983], [7.94, 0.356, 15.362], [0.779, 8.596, 15.375], [2.746, 0.727, 19.371], [6.023, 10.467, 16.783], [9.647, 1.791, 15.692], [4.18, 6.104, 19.157], [0.054, 3.962, 15.666], [0.12, 8.126, 17.094], [6.276, 1.74, 16.985], [6.373, 3.804, 13.285], [0.265, 2.294, 11.318], [2.507, 0.592, 17.143], [8.064, 0.866, 19.464], [0.041, 4.349, 19.302], [0.019, 0.892, 19.356], [5.519, 5.888, 16.091], [0.248, 3.058, 12.826], [6.646, 5.893, 17.518], [1.467, 5.024, 15.736], [5.582, 9.513, 21.15], [0.267, 0.499, 14.429], [9.688, 9.607, 17.436], [2.653, 0.057, 15.346], [6.048, 1.204, 13.47], [5.291, 0.793, 19.422], [5.879, 6.663, 14.622], [8.515, 2.558, 14.11], [2.693, 4.049, 16.302], [1.81, 9.536, 17.702]]}, "structure_after_r2SCAN": {"cell_angstrom": [10.5, 10.5, 30.0], "elements": "Si Si O O O O Si Si O Si Si Si O O Si O O O O O Si Si Si O Si Si O O Si Si O Si O O O O O Si Si O O O O O O O O O O O Si O Si O O O Si O O O Si O O O O O O O O Si Si O O O O O O O O Hf Hf O Hf Hf O O Hf O O Hf Hf O O O Hf O O O O O O O Hf O O Hf Hf Hf Hf O O Hf Hf O O O Hf Hf O O O O O O Hf O O Hf Hf O O O O Hf O O Hf O O O Hf O Hf O O O O O O Mo Pa Pa O Mo O O Mo Mo O O O Mo O O Mo O O O O O O O O O O", "tags": "0101000101110111110101010110000011101111000110111011010110100001100110101222221122222221122112121212111111122221122122211121221212122111112211111111111111111111111111111111111", "positions_angstrom": [[0.085, 1.847, 6.085], [1.085, 8.188, 9.104], [5.733, 1.923, 8.747], [2.462, 4.574, 11.585], [9.48, 2.924, 5.454], [9.494, 8.159, 6.025], [8.336, 3.964, 6.08], [2.533, 8.771, 11.65], [6.788, 7.422, 5.795], [3.149, 3.221, 11.066], [6.808, 1.293, 9.749], [5.809, 2.417, 12.431], [6.843, 3.628, 5.506], [1.912, 9.42, 12.969], [5.334, 9.026, 10.558], [2.678, 7.164, 11.849], [6.258, 8.167, 11.572], [2.015, 2.056, 10.827], [8.656, 5.58, 5.976], [8.673, 7.494, 12.711], [0.212, 9.227, 6.376], [1.838, 5.868, 12.322], [4.4, 2.756, 8.352], [2.001, 5.71, 13.933], [8.275, 7.118, 6.457], [8.826, 7.283, 9.536], [1.506, 9.021, 10.418], [4.267, 8.167, 5.013], [3.259, 9.254, 5.764], [3.869, 7.798, 8.132], [1.657, 8.867, 5.652], [5.261, 3.991, 5.767], [10.102, 0.756, 11.483], [8.493, 6.042, 10.558], [5.482, 4.066, 15.854], [4.216, 2.88, 5.142], [7.92, 4.014, 19.107], [6.946, 0.087, 14.059], [9.163, 6.091, 12.064], [3.73, 3.486, 9.599], [1.594, 2.156, 5.536], [10.28, 0.24, 5.889], [2.362, 7.375, 8.56], [4.877, 8.046, 9.357], [0.874, 1.386, 16.782], [8.092, 7.309, 8.077], [8.284, 1.516, 9.094], [4.254, 2.641, 12.062], [6.241, 10.281, 10.041], [3.715, 9.208, 7.334], [7.848, 3.766, 13.733], [8.511, 8.644, 10.396], [5.203, 6.975, 5.693], [8.671, 4.946, 13.043], [8.313, 3.641, 7.661], [7.718, 9.882, 12.831], [7.802, 8.577, 11.889], [0.012, 2.103, 7.686], [10.421, 7.108, 9.323], [4.516, 6.73, 7.132], [3.172, 1.799, 5.813], [5.078, 5.465, 5.067], [3.427, 1.845, 7.424], [4.285, 6.376, 16.96], [9.953, 3.322, 9.95], [3.462, 0.288, 5.256], [4.916, 3.97, 7.379], [6.719, 2.127, 11.13], [3.966, 9.464, 11.323], [9.313, 2.744, 8.554], [1.365, 9.762, 14.431], [0.502, 9.185, 7.994], [7.96, 9.286, 21.163], [4.119, 4.017, 23.03], [1.642, 2.261, 24.788], [4.452, 5.766, 24.842], [9.701, 2.259, 24.843], [1.643, 5.764, 24.789], [2.747, 2.244, 21.114], [9.278, 5.747, 19.534], [3.009, 9.263, 23.315], [6.891, 9.265, 24.787], [5.596, 7.512, 24.417], [0.345, 4.008, 24.418], [4.119, 0.514, 23.031], [1.591, 7.514, 22.83], [0.344, 7.51, 24.416], [2.775, 3.998, 19.194], [6.962, 9.352, 17.611], [0.347, 0.509, 24.418], [8.26, 9.262, 23.315], [0.126, 7.289, 18.841], [5.493, 5.682, 20.747], [9.371, 0.511, 23.03], [3.997, 2.219, 19.418], [6.842, 7.51, 22.83], [1.574, 6.247, 16.871], [1.642, 9.262, 24.788], [2.778, 7.552, 19.249], [6.893, 5.765, 24.79], [8.006, 5.678, 21.156], [0.167, 9.166, 20.789], [6.609, 3.956, 20.709], [7.953, 3.733, 15.36], [5.445, 2.317, 20.951], [1.37, 7.509, 20.696], [1.364, 4.016, 20.701], [3.008, 5.766, 23.315], [5.594, 0.512, 24.418], [4.451, 9.262, 24.842], [6.889, 2.262, 24.787], [4.048, 9.258, 19.548], [9.149, 9.399, 19.403], [9.702, 5.76, 24.84], [1.591, 4.013, 22.832], [8.136, 7.5, 19.349], [8.258, 2.26, 23.316], [8.259, 5.76, 23.315], [4.449, 2.266, 24.843], [5.279, 7.598, 19.165], [3.51, 1.757, 17.411], [5.896, 9.709, 15.01], [9.369, 4.008, 23.031], [8.02, 2.344, 21.15], [3.009, 2.265, 23.315], [6.841, 0.512, 22.831], [0.185, 5.828, 20.966], [5.594, 4.014, 24.419], [9.311, 2.259, 19.463], [6.839, 4.014, 22.832], [2.733, 5.761, 21.109], [1.592, 0.515, 22.83], [9.37, 7.511, 23.028], [6.652, 7.525, 20.709], [8.793, 2.349, 17.343], [5.384, 3.779, 18.813], [6.574, 0.525, 20.763], [0.24, 2.29, 20.978], [4.12, 7.514, 23.028], [9.701, 9.26, 24.842], [1.286, 0.497, 20.732], [4.25, 9.649, 17.344], [7.021, 3.449, 17.231], [2.714, 9.266, 21.173], [9.551, 6.698, 16.314], [0.277, 6.022, 11.964], [7.969, 0.536, 15.229], [0.824, 8.428, 15.208], [2.649, 0.463, 19.23], [5.843, 10.296, 16.779], [9.613, 1.918, 15.333], [4.022, 5.799, 19.125], [0.19, 3.967, 15.558], [0.145, 7.851, 16.893], [6.148, 1.558, 16.959], [6.35, 3.769, 13.127], [0.257, 2.288, 11.362], [2.322, 0.429, 17.069], [7.959, 0.577, 19.326], [-0.054, 4.049, 19.181], [-0.076, 0.567, 19.21], [5.727, 5.811, 16.032], [0.484, 2.978, 12.913], [7.07, 5.621, 17.223], [1.634, 4.983, 15.608], [5.458, 9.241, 21.02], [0.194, 0.362, 14.376], [9.554, 9.174, 17.336], [2.595, -0.056, 15.284], [5.928, 1.189, 13.461], [5.191, 0.5, 19.263], [6.058, 6.618, 14.572], [8.61, 2.371, 13.429], [2.884, 3.951, 16.008], [1.657, 9.337, 17.58]]}, "run_times": ["melt and quench of 2 cells with the learned potential PET-MAD, 64 runs (175 atoms): 2,319 to 5,600 s each on 4 vCPUs (AMD EPYC, Intel Xeon).", "r²SCAN relaxation, 127 runs (175 atoms): 278 to 2,631 s each on 16 vCPUs (AMD EPYC, Intel Xeon).", "HSE06 single point, 4 runs (175 atoms): 526 to 1,227 s each on 16 vCPUs (AMD EPYC, Intel Xeon)."]}